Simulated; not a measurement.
{"formula": "LaPtGa2Ge", "space_group": "I4mm", "property": "surface energy and work function", "of": {"face": "(1 0 1)", "terminations": ["half a plane of La, with Ga at 0.96 Å beneath it as cut", "half a plane of La, with Ga at 1.06 Å beneath it as cut"]}, "method": {"name": "r²SCAN on a slab", "program": "dft", "known_error": "In our r²SCAN tests, work functions were 0.2 eV too low on average and up to 0.7 (37 faces of 16 crystals), and five elements' mean surface energies within 21% of measurement; compounds' are untested."}, "notes": ["The surface stress is rough: in our test on one face of a metal, it went from 0.8 to 1.9 N/m with the mesh and the thickness.", "The cut leaves half of one plane on each side, and a face that ends in a whole plane can have very different values.", "The cut breaks 16.0 La–Ga (3.33 to 3.52 Å), 8.0 La–Ge (3.20 Å), 8.0 La–Pt (3.48 Å), 4.0 Ga–Ge (2.75 Å) and 4.0 Pt–Ga (2.48 Å) bonds per nm², besides 8.0 Ga–Ga (3.09 Å) contacts, for the two new faces together.", "The slab's two sides differ, so its energy and stress are their means, and any pair of numbers is in the order of the terminations.", "The slab is bare and stoichiometric. A learned potential (PET-OMat) chose its cut and starting positions, from which r²SCAN relaxed it, with its middle held. A reconstruction may have been missed, and no other thickness was tried.", "The values leave out spin–orbit coupling."], "structure": {"cell": {"a": 4.372, "c": 10.539}, "sites": [["La", "2a", 0, 0, 0], ["Pt", "2a", 0, 0, 0.3484], ["Ga", "4b", 0, 0.5, 0.238], ["Ge", "2a", 0, 0, 0.58]], "relaxed_in": "r²SCAN", "starting_structure": "a guess, made by putting other elements into another crystal's structure, and relaxing or resizing it with learned potentials", "slab": {"atoms": 40, "thickness_A": 16.2, "surface_cell": {"a": 6.11, "b": 8.69, "gamma": 110.1}}}, "values": {"mean_surface_energy_J_per_m2": 1.25, "work_function_eV": [3.02, 2.96], "mean_tensile_surface_stress_averaged_over_directions_N_per_m": 1.3, "outer_atoms_move_out_from_slab_middle_A": [{"La": -0.32}, {"La": -0.46}]}, "ground_state": {"method": "r²SCAN", "program": "dft", "energy_above_hull_meV_per_atom": 0, "magnetic_order": "none"}, "notes_on_the_results": {"notes": ["Another cut of this face gives 1.25 J/m², as the mean of its two sides."]}, "run_times": {"this_property": ["The learned potential PET-OMat, first guess at the structure, which DFT may not use (5 atoms): 7 s on 4 vCPUs (AMD EPYC).", "The learned potential PET-OMat, screening and relaxations of candidate slabs, 3 runs (at most 112 atoms): from 32 s (1 face) to 2.7 min (12 faces) on 16 vCPUs (AMD EPYC), summing to 3.8 min.", "r²SCAN relaxation in a fixed cell, 5 runs (cell with vacuum): from 20 s (15 atoms, 81 k-points, 5 steps) to 2.4 min (40 atoms, 30 k-points, 6 steps) on 16 vCPUs (AMD EPYC), summing to 6.9 min.", "r²SCAN single point, 6 runs: from 30 s (10 atoms, 1,183 k-points) to 2.3 min (40 atoms, 63 k-points, cell with vacuum) on 16 vCPUs, summing to 6.4 min.", "r²SCAN single point, 4 runs: from 18 s (5 atoms, 13×13×13 k-mesh) to 86 s (5 atoms, 2,025 k-points) on 4 vCPUs (AMD EPYC), summing to 3.6 min.", "Together these used 4.8 vCPU-hours.", "These runs were for 5 cuts of its faces together."]}}